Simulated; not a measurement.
{"formula": "Au12In3Ga", "space_group": "P4/mmm", "property": "orbital make-up of the electronic states", "method": {"name": "r²SCAN, with Löwdin's projections of the states", "program": "our DFT code", "known_error": "In our tests on 61 crystals, our DFT code and VASP agreed within 0.05 eV on a centre and 1 point on a share nine times in ten, but another choice of orbitals often changes a share by 10 to 60% of itself, and typically moves a centre by 0.1 eV, or by 0.3 for an early metal's d and 0.7 for a metal's p."}, "notes": ["Our DFT code projects the states on free atoms' orbitals, made orthogonal by Löwdin's method, and our own script averages over energy, so counts and shares are approximate.", "A shell's centre is the mean energy of the middle 80% of its filled states, over all its element's atoms, and its marks are the means around their 10% and 90% points. Its count includes its share of the bonds, so a formally empty shell has one too.", "Energies are from the Fermi level, and states are counted down to −12 eV, or −17 for In 5s, In 5p, Ga 4s and Ga 4p. A shell may have gaps between its marks, so its centre is a mean and needn't be a level. Weight in a distant band can pull a mark far out, and the centre too.", "Densities of states are of both spins, and are converged to about 5%, except beside narrow peaks and in dips. Those at the Fermi level are averaged over about 0.1 eV, so beside a steep edge they take in its tail.", "The rest of the states lies in shells that aren't named, such as most elements' outer s, or in no orbital, as between the atoms. Most metals' empty p shells aren't projected on, so their neighbours' counts and shares take in part of that weight.", "These states are calculated without spin–orbit coupling, which would split Au 5d and In 5p."], "values": {"filled_shells": {"Au 5d": {"electrons_per_atom": 9.7, "centre_eV": -4.75, "lower_mark_eV": -6.5, "upper_mark_eV": -3.0}, "In 5s": {"electrons_per_atom": 1.3, "centre_eV": -6.29, "lower_mark_eV": -9.3, "upper_mark_eV": -1.4}, "In 5p": {"electrons_per_atom": 2.4, "centre_eV": -4.31, "lower_mark_eV": -7.8, "upper_mark_eV": -0.5}, "Ga 4s": {"electrons_per_atom": 1.5, "centre_eV": -6.47, "lower_mark_eV": -9.6, "upper_mark_eV": -1.3}, "Ga 4p": {"electrons_per_atom": 2.4, "centre_eV": -4.27, "lower_mark_eV": -7.7, "upper_mark_eV": -0.5}}, "states_at_the_fermi_level_per_eV_per_atom": 0.32, "mean_states_per_eV_per_atom_in_ranges_from_the_fermi_level": {"−1.5 to 0 eV": 0.33, "−0.3 to 0 eV": 0.32, "0 to 0.3 eV": 0.31, "0 to 1.5 eV": 0.32}, "shares_at_the_fermi_level_percent": {"In 5p": 25, "Au 5d": 24, "Ga 4p": 9, "In 5s": 7, "Ga 4s": 3, "the rest": 31}, "states_at_the_fermi_level_per_eV_per_atom_of_its_element": {"Au 5d": 0.1, "In 5s": 0.13, "In 5p": 0.43, "Ga 4s": 0.18, "Ga 4p": 0.49}}, "structure": {"cell": {"a": 4.182, "c": 16.546}, "sites": [["Au", "1a", 0, 0, 0], ["Au", "1b", 0, 0, 0.5], ["Au", "2g", 0, 0, 0.2543], ["Au", "4i", 0, 0.5, 0.1271], ["Au", "4i", 0, 0.5, 0.381], ["In", "1c", 0.5, 0.5, 0], ["In", "2h", 0.5, 0.5, 0.2538], ["Ga", "1d", 0.5, 0.5, 0.5]], "relaxed_in": "r²SCAN", "starting_structure": "a calculated one from the Alexandria database"}, "ground_state": {"method": "r²SCAN", "program": "our DFT code", "energy_above_hull_meV_per_atom": 46, "magnetic_order": "none"}, "notes_on_the_results": {"notes": ["Within 1.5 eV of the Fermi level the density of states, per eV and atom and averaged over about 0.1 eV, is highest (0.44) at −1.10 eV. Within 1.5 eV of the Fermi level it is lowest (0.11) at the lower end of that range."]}, "run_times": {"this_property": ["Our DFT code, r²SCAN single point with density of states (16 atoms, 243 k-points, 1,024-point k-mesh for the density of states): 53 s on 16 vCPUs (Intel Xeon)."]}}